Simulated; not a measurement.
{"material": "NbRh on α-Ga₂O₃(0001)", "family": "contacts to zinc oxide and gallium oxide", "design": {"semiconductor": "alpha-Ga2O3", "face": "(0001)", "contact": "NbRh"}, "name": "NbRh on α-Ga₂O₃(0001)", "semiconductor": "alpha-Ga2O3", "semiconductor_face": "(0001)", "contact": "NbRh", "contact_structure": "relaxed from COD 2310202", "contact_space_group": "P4/mmm", "spin": "none, so any magnetic order is left out", "terminating_element": null, "segregated_element": null, "method": "Periodic cells of alternating semiconductor and contact, each with two interfaces and its own orientation of the contact, which takes the strain. The learned potential PET-MAD chose each cell's endings and arrangement. Our DFT code then relaxed all but the semiconductor's middle in r²SCAN (PAW, 480 eV). A barrier joins r²SCAN's Fermi level to the bulk's HSE06 band edges through the electrostatic potential in that middle, with spin–orbit coupling in the valence edge. It and the interface energy are means of the cell's two interfaces. The interface energy is against the bulk semiconductor and the strained contact, whose strain energy is the learned potential's, at the chemical potentials given, which are in the middle of any range that is left free, and against the pure element for any added atoms. That with no reservoir has each cell at the potentials that favour it least, of those that the two crystals allow. A relaxation has settled once its forces are under 0.12 eV/Å and the next step promises under 0.03 eV, or once they are under 0.35 eV/Å and two steps have gained under 0.03 eV.", "check_against_measurements": {"summary": "This method failed its comparison with measurements on such contacts. Against published electron barriers of 28 contacts on ZnO and β-Ga₂O₃, it was 0.57 eV off (root mean square), and 0.28 eV too low on average. The difference between two contacts was 0.75 eV off, which is worse than the 0.25 eV of predicting none, as it makes barriers vary with the metal far more than measured ones do. Compounds and interface energies are unchecked. That comparison came before the search was made to favour stoichiometric faces, and a rerun of most of its cases was still worse than predicting none. The calculated gaps of ZnO and β-Ga₂O₃ are only 2.50 and 4.19 eV, against a measured 3.35 (as quoted in Allen's thesis, University of Canterbury, 2008) and 4.88 (as quoted by Mock et al., Physical Review B 96, 245205, 2017), so hole barriers are probably too low. So these values are this method's, and aren't known to be a real contact's.", "properties": {}}, "notes": ["with one cell, the barrier is that of the arrangement found, and another search could give a different one", "every interface is clean and at 0 K; the search lets the outer 3 to 4 Å of each crystal mix, which for a reactive metal can take up most or all of the contact, as that may be only 11 Å thick", "the search is short and can miss the lowest arrangement, and the barriers have no image lowering or band bending", "the k-mesh is shifted to leave out the zone's centre, so states at a band's very edge aren't sampled; a negative barrier means that the Fermi level lies in the band, and its size is rough", "VASP supplied the band edges' small steps from the k-mesh to the true extrema, and the spin–orbit shift", "in choosing the cells, any more or less O than a stoichiometric face has was priced at whichever end of the semiconductor's range of chemical potentials favours it least"], "electron_barrier_eV": 0.83, "hole_barrier_eV": 3.79, "hse06_band_gap_eV": 4.62, "interface_energy_J_per_m2": 1.26, "interface_energy_with_no_reservoir_J_per_m2": 1.43, "values_are": "means over the cells", "cells_without_a_result": 0, "barrier_standard_error_eV": 0.27, "barrier_standard_error_is": "from the 0.27 eV by which such a contact's cells usually scatter", "chemical_potentials_against_the_elements_eV": {"Ga": -2.59, "O": -1.72, "Nb": -0.45, "Rh": -0.45}, "cells": [{"contact_face": "(101)", "contact_strains_percent": [4.0, 1.0], "area_angstrom2": 43.0, "formula": "Ga36Nb18O54Rh16", "electron_barrier_eV": 0.83, "hole_barrier_eV": 3.79, "interface_energy_J_per_m2": 1.26, "k_mesh": [6, 4, 1], "largest_force_eV_per_angstrom": 0.218, "relaxation_settled": true, "thickest_mixed_layer_angstrom": 1.0, "contact_atoms": 34, "contact_atoms_over_3.6_angstrom_from_the_semiconductors": 18, "structure_from_the_learned_potential": {"lattice_angstrom": [[4.984, 0.0, 0.0], [0.0, 8.633, 0.0], [-1.349, 1.584, 33.702]], "species": ["Nb", "Nb", "Nb", "Rh", "Rh", "Rh", "Ga", "Ga", "Rh", "Nb", "Nb", "Nb", "O", "O", "O", "O", "O", "O", "Ga", "Ga", "Ga", "Ga", "O", "O", "O", "O", "O", "O", "Ga", "Ga", "Ga", "Ga", "O", "O", "O", "O", "O", "O", "Ga", "Ga", "Ga", "Ga", "O", "O", "O", "O", "O", "O", "Ga", "Ga", "Ga", "Ga", "O", "O", "O", "O", "O", "O", "Ga", "Ga", "Ga", "Ga", "O", "O", "O", "O", "O", "O", "Ga", "Ga", "Ga", "Ga", "O", "O", "O", "O", "O", "O", "Ga", "Ga", "Ga", "Ga", "O", "O", "O", "O", "O", "O", "Ga", "Ga", "Ga", "Ga", "O", "O", "O", "O", "O", "O", "Ga", "Ga", "Nb", "Nb", "Nb", "Rh", "Rh", "Rh", "Rh", "Rh", "Rh", "Nb", "Nb", "Nb", "Nb", "Nb", "Nb", "Rh", "Rh", "Rh", "Nb", "Nb", "Nb", "Rh", "Rh", "Rh"], "cartesian_positions_angstrom": [[4.125, 6.994, -13.164], [4.288, 4.053, -13.127], [4.286, 1.28, -12.912], [1.697, -0.196, -12.773], [1.625, 5.67, -12.962], [1.676, 2.637, -13.003], [2.299, 4.152, -11.189], [-0.08, 8.216, -10.934], [4.615, 5.392, -10.996], [2.412, 1.432, -10.561], [4.898, 2.846, -10.268], [2.427, 6.939, -10.34], [3.942, 1.454, -8.989], [1.656, 2.676, -8.921], [1.598, -0.034, -9.212], [4.17, 7.286, -9.152], [1.635, 5.763, -8.956], [4.228, 4.4, -8.95], [4.952, 0.023, -8.063], [2.512, 4.285, -8.077], [0.022, 5.729, -7.681], [2.487, 1.475, -7.519], [0.73, 7.307, -6.801], [1.0, 4.319, -6.747], [0.746, 1.291, -6.747], [3.261, 3.006, -6.714], [3.291, 5.645, -6.767], [3.423, 0.008, -6.762], [0.016, 2.894, -5.893], [2.477, 7.175, -5.936], [4.978, -0.012, -5.257], [2.5, 4.327, -5.277], [1.74, 8.502, -4.516], [4.224, 1.569, -4.508], [1.515, 2.872, -4.51], [4.238, 4.191, -4.5], [1.731, 5.894, -4.515], [4.0, 7.186, -4.507], [2.492, 1.439, -3.657], [0.0, 5.755, -3.657], [0.0, 2.878, -3.064], [2.492, 7.194, -3.064], [0.757, 4.445, -2.24], [3.249, 2.75, -2.24], [0.979, 1.439, -2.24], [3.249, 0.128, -2.24], [0.757, 7.066, -2.24], [3.471, 5.755, -2.24], [2.492, 4.316, -1.417], [0.0, 0.0, -1.417], [2.492, 1.439, -0.823], [0.0, 5.755, -0.823], [4.228, 1.311, 0.0], [1.736, 3.006, 0.0], [4.005, 4.316, 0.0], [1.736, 5.627, 0.0], [4.228, 7.322, 0.0], [1.513, 8.633, 0.0], [0.0, 2.878, 0.823], [2.492, 7.194, 0.823], [2.492, 4.316, 1.417], [4.984, 8.633, 1.417], [3.249, 5.884, 2.24], [0.757, 4.188, 2.24], [3.471, 2.878, 2.24], [0.757, 1.567, 2.24], [3.249, 8.505, 2.24], [0.979, 7.194, 2.24], [0.0, 5.755, 3.064], [2.492, 1.439, 3.064], [0.0, 2.878, 3.657], [2.492, 7.194, 3.657], [1.722, 2.759, 4.486], [4.243, 4.444, 4.543], [1.502, 5.765, 4.533], [4.233, 7.065, 4.537], [1.734, 0.111, 4.488], [4.004, 1.448, 4.506], [2.488, 4.324, 5.287], [4.988, 8.64, 5.308], [-0.02, 5.795, 5.947], [2.498, 1.403, 5.861], [0.797, 1.285, 6.669], [3.13, 3.016, 6.71], [3.478, 0.012, 6.749], [3.194, 5.645, 6.785], [0.945, 4.3, 6.827], [0.828, 7.3, 6.866], [4.877, 2.832, 7.317], [2.555, 7.24, 7.694], [0.046, 0.011, 8.175], [2.39, 4.352, 8.163], [4.458, 1.677, 8.73], [4.197, 4.243, 8.826], [4.016, 7.242, 8.914], [1.612, 8.475, 9.298], [1.709, 5.724, 9.358], [1.977, 3.004, 9.618], [4.774, 5.783, 9.783], [3.935, 2.776, 10.057], [1.848, 8.562, 11.184], [1.999, 5.796, 11.51], [1.678, 2.769, 11.553], [4.361, 7.171, 11.934], [4.39, 4.32, 11.964], [4.332, 1.339, 11.987], [1.871, 4.289, 13.767], [1.877, 7.176, 13.762], [1.861, 1.368, 13.823], [4.392, 2.816, 14.111], [4.447, 5.759, 14.11], [4.392, 8.574, 14.15], [2.566, 8.608, 16.25], [2.56, 2.839, 16.205], [2.581, 5.718, 16.19], [5.15, 7.16, 16.24], [5.12, 1.421, 16.245], [5.15, 4.275, 16.231], [0.788, 8.616, 18.468], [0.892, 2.827, 18.533], [0.827, 5.73, 18.467], [3.377, 7.148, 18.428], [3.41, 1.434, 18.486], [3.409, 4.238, 18.428]]}, "structure_relaxed_in_r2scan": {"lattice_angstrom": [[4.984, 0.0, 0.0], [0.0, 8.633, 0.0], [-1.905, 1.664, 33.628]], "species": ["Nb", "Nb", "Nb", "Rh", "Rh", "Rh", "Ga", "Ga", "Rh", "Nb", "Nb", "Nb", "O", "O", "O", "O", "O", "O", "Ga", "Ga", "Ga", "Ga", "O", "O", "O", "O", "O", "O", "Ga", "Ga", "Ga", "Ga", "O", "O", "O", "O", "O", "O", "Ga", "Ga", "Ga", "Ga", "O", "O", "O", "O", "O", "O", "Ga", "Ga", "Ga", "Ga", "O", "O", "O", "O", "O", "O", "Ga", "Ga", "Ga", "Ga", "O", "O", "O", "O", "O", "O", "Ga", "Ga", "Ga", "Ga", "O", "O", "O", "O", "O", "O", "Ga", "Ga", "Ga", "Ga", "O", "O", "O", "O", "O", "O", "Ga", "Ga", "Ga", "Ga", "O", "O", "O", "O", "O", "O", "Ga", "Ga", "Nb", "Nb", "Nb", "Rh", "Rh", "Rh", "Rh", "Rh", "Rh", "Nb", "Nb", "Nb", "Nb", "Nb", "Nb", "Rh", "Rh", "Rh", "Nb", "Nb", "Nb", "Rh", "Rh", "Rh"], "cartesian_positions_angstrom": [[4.776, 7.086, -13.161], [4.777, 4.028, -13.172], [4.691, 1.284, -12.954], [2.162, -0.211, -12.73], [2.189, 5.658, -12.962], [2.102, 2.584, -13.085], [2.531, 4.051, -11.206], [0.197, 8.334, -10.879], [4.796, 5.482, -11.131], [2.594, 1.385, -10.565], [4.908, 2.887, -10.216], [2.603, 6.872, -10.346], [3.963, 1.381, -8.92], [1.679, 2.593, -8.926], [1.465, -0.115, -9.356], [4.09, 7.095, -8.913], [1.626, 5.712, -8.974], [4.222, 4.284, -8.865], [4.923, -0.053, -8.033], [2.483, 4.276, -8.076], [-0.005, 5.723, -7.757], [2.501, 1.492, -7.472], [0.734, 7.284, -6.76], [0.994, 4.312, -6.736], [0.754, 1.267, -6.726], [3.256, 2.992, -6.654], [3.284, 5.594, -6.706], [3.405, 0.003, -6.709], [0.029, 2.89, -5.897], [2.478, 7.148, -5.946], [4.985, -0.014, -5.256], [2.512, 4.333, -5.288], [1.736, 8.496, -4.481], [4.233, 1.562, -4.472], [1.517, 2.879, -4.483], [4.245, 4.182, -4.47], [1.731, 5.888, -4.483], [4.002, 7.195, -4.47], [2.492, 1.439, -3.657], [0.0, 5.755, -3.657], [0.0, 2.878, -3.064], [2.492, 7.194, -3.064], [0.757, 4.445, -2.24], [3.249, 2.75, -2.24], [0.979, 1.439, -2.24], [3.249, 0.128, -2.24], [0.757, 7.066, -2.24], [3.471, 5.755, -2.24], [2.492, 4.316, -1.417], [0.0, 0.0, -1.417], [2.492, 1.439, -0.823], [0.0, 5.755, -0.823], [4.228, 1.311, 0.0], [1.736, 3.006, 0.0], [4.005, 4.316, 0.0], [1.736, 5.627, 0.0], [4.228, 7.322, 0.0], [1.513, 8.633, 0.0], [0.0, 2.878, 0.823], [2.492, 7.194, 0.823], [2.492, 4.316, 1.417], [4.984, 8.633, 1.417], [3.249, 5.884, 2.24], [0.757, 4.188, 2.24], [3.471, 2.878, 2.24], [0.757, 1.567, 2.24], [3.249, 8.505, 2.24], [0.979, 7.194, 2.24], [0.0, 5.755, 3.064], [2.492, 1.439, 3.064], [0.0, 2.878, 3.657], [2.492, 7.194, 3.657], [1.729, 2.762, 4.444], [4.239, 4.451, 4.502], [1.502, 5.761, 4.486], [4.236, 7.066, 4.498], [1.733, 0.12, 4.45], [4.006, 1.436, 4.473], [2.485, 4.327, 5.273], [4.995, 8.631, 5.31], [-0.026, 5.812, 5.947], [2.51, 1.392, 5.861], [0.794, 1.31, 6.621], [3.149, 3.017, 6.652], [3.477, -0.0, 6.718], [3.194, 5.662, 6.737], [0.967, 4.312, 6.758], [0.837, 7.324, 6.788], [4.89, 2.858, 7.301], [2.536, 7.244, 7.754], [0.056, 0.024, 8.139], [2.418, 4.372, 8.122], [4.449, 1.678, 8.67], [4.236, 4.236, 8.743], [4.074, 7.232, 8.859], [1.665, 8.509, 9.2], [1.751, 5.804, 9.219], [1.983, 3.068, 9.551], [4.83, 5.772, 9.724], [3.939, 2.787, 10.001], [1.872, 8.656, 11.125], [2.024, 5.89, 11.493], [1.693, 2.815, 11.507], [4.33, 7.255, 11.801], [4.417, 4.403, 11.854], [4.443, 1.357, 11.878], [1.849, 4.364, 13.693], [1.795, 7.242, 13.707], [1.818, 1.426, 13.769], [4.328, 2.869, 14.004], [4.365, 5.829, 13.997], [4.272, 8.646, 14.071], [2.541, 8.678, 16.217], [2.566, 2.914, 16.092], [2.577, 5.799, 16.113], [5.124, 7.234, 16.161], [5.122, 1.475, 16.146], [5.144, 4.348, 16.098], [0.82, 8.672, 18.372], [0.884, 2.91, 18.356], [0.826, 5.762, 18.319], [3.39, 7.219, 18.4], [3.403, 1.506, 18.39], [3.394, 4.316, 18.324]]}}], "notes_on_the_results": {"notes": ["the search could add or remove atoms at the chemical potentials given, as if from a reservoir, and the interface energy includes what that gained; had the two crystals been their only source, with pure elements left over, the same cells would give 1.43 J/m², or less if those elements reacted in turn"]}, "run_times": ["structure search with the learned potential PET-MAD (124 atoms): 748 s on 16 vCPUs (AMD EPYC).", "r²SCAN relaxation in our DFT code (124 atoms): 736 s on 16 vCPUs (AMD EPYC).", "r²SCAN single point in our DFT code (124 atoms): 493 s on 16 vCPUs (AMD EPYC)."]}